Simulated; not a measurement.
{"molecule": "AsH2(OH)", "what": "The cross section and rate for the ionisation of hydroxyarsine by electrons, with its polarisability, in the gas", "formula": "H3AsO", "ligands": {"OH": "hydroxo"}, "about": "Each species is calculated as one molecule in vacuum, in its lowest form found. Molecules are chosen to fill series, and some have never been made.", "series": ["The ions of MH2(OH), in the gas", "The ions of As(OH)X2, in the gas", "The ions of AsH2X, in the gas", "The ions of AsHₙ(OH), in the gas", "The ions of AsH₃₋ₙ(OH)ₙ, in the gas"], "method": {"structure": "The lowest form found of the neutral, a singlet, from starts that the learned potential OrbMol-v2 proposed. It was relaxed in ωB97X-D3(BJ), in PySCF.", "cross_section": "The binary-encounter-Bethe (BEB) model of Kim and Rudd (Phys. Rev. A 50, 3954), a formula with no fitted constant, on the binding and kinetic energies of Hartree–Fock orbitals from PySCF 2.15.1. Those are in def2-TZVP. The level with the largest share (95%) of the orbital that ωB97X-D3(BJ)'s ion lacks is moved to ωB97M-V's vertical ionisation energy, as is any that lies above that, and the others keep Hartree–Fock's energies, which are often too deep. The rates depend strongly on those levels, so they're rougher than the peak. It's the total over all the ions that a collision gives, but leaves out excitation followed by autoionisation. Orbitals of like energies are listed together. Atoms beyond Ne have that basis uncontracted, and SBKJC core potentials, after Huo and Kim (Chem. Phys. Lett. 319, 576). Ionisation from those cores is left out.", "on_G₀W₀'s_levels": "The same sum, on ωB97X-D3(BJ)'s orbitals in that basis, with their binding energies from PySCF's G₀W₀ (density-fitted, by analytic continuation), and with no level moved. Each estimates a band of the photoelectron spectrum, without spin–orbit coupling, though beyond about 20 eV a real band often breaks up into satellites. Levels that DFT puts deeper than 40 eV only keep DFT's energies, and are marked so. A level's make-up is Löwdin's, in the free atoms' orbitals.", "dipole_and_polarisability": "ωB97M-V without its VV10 term, in PySCF, with all electrons in x2c-TZVPPall and diffuse functions. The polarisability is the electronic part alone, from the dipole in small static fields."}, "checks_against_measurements": ["On 13 measured peak cross sections of main-group molecules (etchants, CO2 and halides of Si, Ga, Ge and Sn), BEB on Hartree–Fock's levels is off by a mean of 1.54 Å² (20.6%), and it misses the limits that were set beforehand (20% in values, 50% in their differences, and 85% of those with the right sign). Its mean signed error is -9.8%, and its largest is 3.71 Å². Its differences between related molecules are 38% off, and 10 of the 11 that are clearly not zero have the right sign. On those 13, BEB on G₀W₀'s levels is off by 22.7%, and misses the limits too. On 7 more (alcohols, oxides of nitrogen and C2H2), which are too few to judge, the two are off by 12.5% and 20.6%, or 16.1% and 19.5% with a rough value for SiMe4.", "The rates, and the cross sections away from the peak, aren't checked.", "On 240 measured photoelectron bands up to 20 eV, of 50 small closed-shell molecules with no metal (matched in order), G₀W₀ is off by a mean of 0.24 eV (1.6%) and at most 1.0 eV, which passes the limit of 3% that was set beforehand. On 58 measured first bands of closed shells, many with heavy atoms, G₀W₀ is off by a mean of 0.15 eV (1.3%) and at most 0.5 eV, which passes the limit of 3% that was set beforehand. Radicals' aren't checked.", "On 16 measured polarisabilities (of hydrides, halides, three metallocenes and OsO4), ωB97M-V is off by a mean of 0.31 Å³ (3.6%), which passes the limit of 6% that was set beforehand, as do its trends. It had no case like this one, so this counts as unchecked."], "vertical_ionisation_energy_eV": {"ωB97M-V": 10.44, "PBE0-D3(BJ)": 10.4, "r²SCAN-D4": 10.38, "B2GP-PLYP-D3(BJ)": 10.42, "CCSD(T)": 10.46}, "Hartree–Fock_orbitals_[binding_eV,kinetic_eV,electrons]": [[10.5, 17.0, 2, "moved to the ionisation energy"], [12.5, 37.0, 2], [14.2, 51.1, 2], [15.1, 37.7, 2], [18.1, 44.7, 2], [22.7, 19.2, 2], [36.2, 69.7, 2], [559.5, 794.5, 2]], "BEB_cross_section_Å²": {"12 eV": 0.259, "15 eV": 0.943, "20 eV": 2.31, "30 eV": 4.26, "50 eV": 5.78, "70 eV": 6.09, "100 eV": 5.89, "200 eV": 4.65, "500 eV": 2.72, "1000 eV": 1.64}, "its_peak": {"eV": 72, "Å²": 6.09}, "BEB_rate_coefficient_for_Maxwellian_electrons_m³_per_s": {"kT = 2 eV": {"value": 1.5e-16, "with_the_methods'_highest_and_lowest_ionisation_energies": [1.5e-16, 1.5e-16]}, "kT = 3 eV": {"value": 1.3e-15, "with_the_methods'_highest_and_lowest_ionisation_energies": [1.2e-15, 1.3e-15]}, "kT = 5 eV": {"value": 8.3e-15, "with_the_methods'_highest_and_lowest_ionisation_energies": [8.3e-15, 8.4e-15]}, "kT = 10 eV": {"value": 4.3e-14, "with_the_methods'_highest_and_lowest_ionisation_energies": [4.3e-14, 4.3e-14]}}, "on_G₀W₀'s_levels": {"G₀W₀_levels_[binding_eV,kinetic_eV,electrons,make-up]": [[10.5, 18.7, 2, "62% As 4p"], [11.5, 48.5, 2, "67% O 2p, 24% H 1s"], [13.1, 53.5, 2, "78% O 2p"], [14.0, 26.6, 2, "36% As 4p, 32% H 1s"], [16.9, 44.4, 2, "56% O 2p, 21% H 1s"], [20.7, 19.5, 2, "54% As 4s, 25% H 1s"], [31.2, 69.3, 2, "71% O 2s"], [523.0, 793.9, 2, "100% O 1s", "DFT's"]], "BEB_cross_section_Å²": {"12 eV": 0.272, "15 eV": 1.11, "20 eV": 2.62, "30 eV": 4.75, "50 eV": 6.37, "70 eV": 6.67, "100 eV": 6.43, "200 eV": 5.05, "500 eV": 2.94, "1000 eV": 1.78}, "its_peak": {"eV": 71, "Å²": 6.67}, "BEB_rate_coefficient_for_Maxwellian_electrons_m³_per_s": {"kT = 2 eV": 1.6e-16, "kT = 3 eV": 1.4e-15, "kT = 5 eV": 9.4e-15, "kT = 10 eV": 4.8e-14}, "agreement": "Its first level, at 10.50 eV, is 1% above ωB97M-V's vertical ionisation energy. Its peak is 10% above that on Hartree–Fock's levels, and its rate at kT = 3 eV is 13% above theirs."}, "in_ωB97M-V": {"dipole_moment_D": 1.64, "mean_polarisability_Å³": 5.65}, "atoms_in_ωB97X-D3(BJ)_Å": "As 0.000 0.000 0.000; H 1.156 -0.316 0.949; H 0.450 1.457 -0.113; O 0.718 -0.624 -1.521; H 1.622 -0.321 -1.645", "run_times": ["ωB97X-D3(BJ) relaxations of a neutral species, with its vibrations, and its single points in four functionals and with spin–orbit coupling, and its ions at that structure, its Hartree–Fock orbitals and its dipole in small fields, in PySCF (5 atoms): 141 s on 4 vCPUs (AMD EPYC).", "ωB97X-D3(BJ) single points of a neutral and its cation, with the neutral's Hartree–Fock orbitals and G0W0 levels, in PySCF (5 atoms): 19 s on 4 vCPUs (AMD EPYC)."]}